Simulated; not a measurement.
{"formula": "Cs2AgGdCl6", "space_group": "Fm-3m", "property": "band gap", "method": {"name": "HSE06, without phonons or spin–orbit coupling", "program": "dft", "known_error": "In our tests on ten ionic halides to which it gave 4 to 6 eV, HSE06 was 1.1 to 2.6 eV narrower than the measured band gap."}, "notes": ["The least direct gap is taken within one spin.", "HSE06 with spin–orbit coupling isn't set up here for magnets.", "The remaining notes are on the crystal's structure and ground state.", "r²SCAN+rVV10 can choose the wrong magnetic order, or give one to a crystal that really has none."], "caution": "The crystal's structure or ground state is in some doubt; see the notes after the results.", "values": {"band_gap_eV": 5.25, "gap_type": "indirect", "valence_top_at": "L", "conduction_bottom_at": "Γ", "least_direct_gap_eV": 5.39, "least_direct_gap_at": "L", "band_gap_with_spin_orbit_eV": null}, "structure": {"cell": {"a": 10.677}, "sites": [["Cs", "8c", 0.25, 0.25, 0.25], ["Ag", "4a", 0, 0, 0], ["Gd", "4b", 0.5, 0.5, 0.5], ["Cl", "24e", 0.2522, 0, 0]], "relaxed_in": "r²SCAN+rVV10", "starting_structure": "a calculated one from the Materials Project"}, "ground_state": {"method": "r²SCAN+rVV10", "program": "dft", "energy_above_hull_meV_per_atom": 0, "band_gap_eV": 3.17, "magnetic_order": "ferromagnetic", "kind_of_order_is_decided_in_this_method": false}, "notes_on_the_results": {"notes": ["Both edges belong to the majority spin.", "The remaining notes are on the crystal's structure and ground state.", "The magnetic order is undecided, since the lowest states are too close to rank with confidence. The spins lie 7.5 Å or more apart and hardly couple, so they would be paramagnetic at all but the lowest temperatures."]}, "run_times": {"this_property": ["HSE06 single point with band energies (10 atoms, 16 k-points, bands at 2 k-points, spin-polarised): 21 s on 16 vCPUs (Intel Xeon)."]}}